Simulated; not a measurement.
{"formula": "CsAcVS4", "space_group": "P2_1/m", "property": "magnetic ground state among collinear orders", "method": {"name": "r²SCAN+rVV10", "program": "dft", "known_error": "On insulators without a U in our tests, it told rightly whether a magnet has a net moment or is an antiferromagnet in 124 of 135, missed measured ordered moments by 0.4 μB on average, and gave an order to 9 of 22 that really have none."}, "notes": ["The moments are spins alone, and a site's is that within a sphere whose radius is about 0.4 of its atom's shortest bond.", "The values with spin–orbit coupling rest on a further run, with no atom moved and the spins started along c. All the others leave it out.", "Without a U, the gap in r²SCAN+rVV10 of a compound with moments on an open d shell can be several times too narrow."], "caution": "Some of these results are doubtful; see the notes after them.", "values": {"magnetic_order": "antiferromagnetic", "kind_of_order_is_decided_in_this_method": true, "net_moment_μB_per_formula_unit": 0.0, "site_moments_μB": {"V": [0.83, -0.83]}, "with_spin_orbit": {"sizes_of_spin_moments_μB": {"V": 0.83}}, "without_it_on_the_same_k_points": {"sizes_of_spin_moments_μB": {"V": 0.83}}, "list_of_orders": [{"order": "the ground state's order (spins opposed in half of the V–V pairs at 5.47 Å, half at 6.11 Å, 3/4 at 6.78 Å and none at 6.87 Å)", "energy_meV_per_magnetic_atom": -1.0}, {"order": "parallel spins", "energy_meV_per_magnetic_atom": 0}, {"order": "spins opposed in none of the V–V pairs at 5.47 Å, none at 6.11 Å, half at 6.78 Å and none at 6.87 Å", "energy_meV_per_magnetic_atom": 0.0}, {"order": "spins opposed in all of the V–V pairs at 5.47 Å, all at 6.11 Å, half at 6.78 Å and none at 6.87 Å", "energy_meV_per_magnetic_atom": 0.4}]}, "structure": {"cell": {"a": 6.866, "b": 6.784, "c": 9.431, "beta": 108.38}, "sites": [["Cs", "2e", 0.2285, 0.25, 0.4373], ["Ac", "2e", 0.2669, 0.25, 0.9521], ["V", "2e", 0.7126, 0.25, 0.8233], ["S", "2e", 0.8903, 0.25, 0.062], ["S", "2e", 0.8951, 0.25, 0.6717], ["S", "4f", 0.5041, 0.0006, 0.2132]], "relaxed_in": "r²SCAN+rVV10", "starting_structure": "a calculated one from the Alexandria database"}, "ground_state": {"method": "r²SCAN+rVV10", "program": "dft", "energy_above_hull_meV_per_atom": 48}, "notes_on_the_results": {"notes": ["By their coarse meshes of k-points, the list's energies can be several meV off.", "Spins are opposed in half of the V–V pairs at 5.47 Å and in half at 6.11 Å. The spins form (010) layers 3.4 Å apart, two up and two down.", "This is the lowest state found from 11 collinear starts. The list's distances and energies, per V, are from rougher runs with fewer k-points, on the structure relaxed from parallel spins. With the full k-points, and relaxed only where that promised a gain, this state lies 1.0 meV per V below parallel spins. Relaxing this order promised next to no gain, so its structure is the one to which the parallel start relaxed. The list leaves out further states, from +0.5 up.", "The ground state's band edges weren't searched for again with spin–orbit coupling, so its gap with that may be too wide."]}}